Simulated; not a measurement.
{"formula": "MgMnSe2", "space_group": "P-4m2", "property": "infrared spectrum", "method": {"name": "r²SCAN+rVV10, from the harmonic vibrations at Γ and the Born charges, with those charges from Berry phases, and with the electronic permittivity in HSE06", "program": "dft", "known_error": "In our tests of r²SCAN on 200 measured infrared and Raman lines of 41 crystals, half of the frequencies were within 1.6% and nine in ten within 7%, soft ones worst, but no intensity was compared with a measurement; none of those tests was on a magnet."}, "notes": ["In our tests HSE06's electronic permittivity was 5% below the measured one in MnO, and 7 to 25% below PBEsol+U's in four oxides.", "By symmetry, the optical modes are A1, seen in Raman spectra alone; and 2B2 + 3E, seen in both Raman and infrared spectra.", "Only a few kinds of bond are examined in naming a mode's motion, so it may also stretch others.", "The lines are at their harmonic, transverse frequencies. Stability away from Γ wasn't calculated. Intensities are areas, averaged over directions and for a mole of the formula as it's written. A relative one has the largest as 100, and is null where symmetry forbids the line. Brackets give the direction of the field that is absorbed. Only the main shares of the kinetic energy are given.", "The remaining notes are on the crystal's structure and ground state.", "Without a U, the gap in r²SCAN+rVV10 of a compound with moments on an open d shell can be several times too narrow.", "r²SCAN+rVV10 can choose the wrong magnetic order, or give one to a crystal that really has none."], "structure": {"cell": {"a": 4.152, "c": 5.878}, "sites": [["Mg", "1a", 0, 0, 0], ["Mn", "1c", 0.5, 0.5, 0.5], ["Se", "2g", 0, 0.5, 0.255]], "relaxed_in": "r²SCAN+rVV10", "starting_structure": "a calculated one, made by putting other elements into a structure from the Materials Project or the Crystallography Open Database and relaxing it with the learned potential PET-OMat"}, "values": {"infrared_active_lines": 5, "strongest_line_cm-1": 275, "its_intensity_km_per_mol": 359, "total_intensity_km_per_mol": 908, "highest_polar_longitudinal_frequency_cm-1": 340, "lines": [{"frequency_cm-1": 72, "symmetry": "E (⊥ c)", "relative_intensity": 0, "raman_active": true, "kinetic_energy": "Se 65%, Mn 21%"}, {"frequency_cm-1": 173, "symmetry": "A1", "relative_intensity": null, "raman_active": true, "kinetic_energy": "Se 100%"}, {"frequency_cm-1": 215, "symmetry": "B2 (∥ c)", "relative_intensity": 30, "raman_active": true, "kinetic_energy": "Mn 74%, Se 26%", "motion": "stretches Mn–Se"}, {"frequency_cm-1": 219, "symmetry": "E (⊥ c)", "relative_intensity": 62, "raman_active": true, "kinetic_energy": "Mn 56%, Se 44%", "motion": "stretches Mn–Se"}, {"frequency_cm-1": 275, "symmetry": "E (⊥ c)", "relative_intensity": 100, "raman_active": true, "kinetic_energy": "Mg 76%, Se 24%", "motion": "stretches Mg–Se"}, {"frequency_cm-1": 297, "symmetry": "B2 (∥ c)", "relative_intensity": 61, "raman_active": true, "kinetic_energy": "Mg 90%", "motion": "stretches Mg–Se"}]}, "ground_state": {"method": "r²SCAN+rVV10", "program": "dft", "energy_above_hull_meV_per_atom": 29, "magnetic_order": "antiferromagnetic"}, "notes_on_the_results": {"notes": ["The Born charges, as means over directions and each element's atoms, are 1.96 for Mg, 1.81 for Mn and −1.88 for Se."]}, "run_times": {"this_property": ["r²SCAN+rVV10 finite-difference Γ-point phonons with their ground state (8 atoms, 75 k-points, spin-polarised): 41 s on 16 vCPUs (AMD EPYC).", "r²SCAN+rVV10 single point with Berry-phase polarisation, 2 runs (8 atoms, 5×5×5 k-mesh, spin-polarised): 12 to 18 s each on 4 vCPUs (AMD EPYC).", "r²SCAN+rVV10 single point with Berry-phase polarisation, 6 runs (8 atoms, 5×5×5 k-mesh, spin-polarised): 10 to 17 s each on 16 vCPUs, summing to 81 s.", "HSE06 single point (8 atoms, 3×3×3 k-mesh, spin-polarised): 18 s on 16 vCPUs (AMD EPYC).", "HSE06 DFPT permittivity and Born charges with their ground state (8 atoms, 3×3×3 k-mesh, further k-points of its own for the field's response, spin-polarised): 98 s on 32 vCPUs (AMD EPYC).", "Together these used 92 vCPU-minutes."]}}